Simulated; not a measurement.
{"formula": "Co2Si", "space_group": "Pnma", "property": "relaxed structure and ground state", "method": {"name": "r²SCAN0", "program": "dft", "in_general": "The crystal is relaxed with density functional theory in a plane-wave PAW code, using r²SCAN0, a hybrid of r²SCAN with a quarter of exact exchange, with spin. DFT starts from a learned potential's guess (PET-MAD or PET-OMat) where that lies near the starting structure, and from the starting structure too where the guess goes far. A few collinear magnetic orders are tried wherever a moment survives, and the relaxation keeps the starting symmetry unless such an order lowers it. All this is at 0 K, for perfectly ordered crystals, without zero-point energy, spin–orbit coupling, a Hubbard U or long-range dispersion forces. Here r²SCAN relaxes each crystal first and searches its magnetic orders. r²SCAN0 then relaxes it again on a coarser k-mesh, and its energy is corrected to the usual mesh by the change that r²SCAN shows between the two. In HSE06, where we tested it, that leaves an error of about 2 meV per atom in an insulator, and up to 20 in a metal. Where both functionals give a crystal no moments and a gap of over 0.15 eV, and r²SCAN shows that the coarser mesh displaces its structure, that is corrected in the same way.", "caveats": ["In a magnetic alloy or element, r²SCAN0 has several states of the d orbitals, and one of lower symmetry may lie below this one. In our tests in HSE06 one did in four of eight such metals, by 0.04 to 0.21 eV per atom.", "The hcp Co that was compared keeps the crystal's symmetry. In our tests in HSE06, a state of its d orbitals with lower symmetry lay up to 0.11 eV per atom below that, though still above fcc Co."]}, "notes": ["r²SCAN0 began from r²SCAN's result, and ran on a coarser k-mesh. Its energy is corrected to the usual mesh by the change that r²SCAN shows between the two, which in a metal leaves it uncertain by 5 to 20 meV per atom.", "The hcp Co that was compared keeps the crystal's symmetry. In our tests in HSE06, a state of its d orbitals with lower symmetry lay up to 0.11 eV per atom below that, though still above fcc Co."], "caution": "Some of these results are doubtful; see the notes after them.", "structure": {"cell": {"a": 4.87, "b": 3.909, "c": 7.039}, "sites": [["Co", "4c", 0.0163, 0.25, 0.2354], ["Co", "4c", 0.1752, 0.25, 0.5807], ["Si", "4c", 0.1901, 0.25, 0.9198]], "relaxed_in": "r²SCAN0", "starting_structure": "a measured one from the Crystallography Open Database", "before_relaxation": {"space_group": "Pnma", "cell": {"a": 4.918, "b": 3.738, "c": 7.109}, "sites": [["Co", "4c", 0.038, 0.25, 0.218], ["Co", "4c", 0.174, 0.25, 0.562], ["Si", "4c", 0.202, 0.25, 0.889]]}}, "values": {"volume_Å3_per_atom": 11.17, "density_g_per_cm3": 7.24, "formation_energy_eV_per_atom": -0.193, "band_gap_eV": 0.0, "magnetic_order": "ferrimagnetic", "net_spin_moment_μB_per_formula_unit": 0.17, "largest_atomic_spin_moment_μB": 1.82}, "measured": ["Measured at an unlisted temperature: a = 4.918 Å, b = 3.738 Å and c = 7.109 Å (Wyckoff, Crystal Structures, volume 1, 1963; COD 9009209). The relaxed volume is 2.5% larger. In the measured cell, the relaxed fractional coordinates put every atom within 0.23 Å of its measured place. One Co atom's 5 nearest Si in the measured crystal lie at a mean of 2.46 Å, and in the relaxed one the same atoms lie at a mean of 2.56 Å. Either the calculation or the measurement may be at fault, since published coordinates are often much less sure than the cell."], "notes_on_the_results": {"notes": ["Relaxed Co₂Si: space group Pnma, 12 atoms in the primitive cell, 11.17 Å³ per atom, 7.24 g/cm³", "Neighbours: Co1 has 5 Si (1 at 2.38, 2 at 2.45 and 2 at 2.75 Å) and 8 Co at 2.44 to 2.78 Å. Co2 has 5 Si at 2.35 to 2.51 Å and 8 Co at 2.52 to 2.83 Å. Si has 10 Co at 2.35 to 2.75 Å. The shortest Si–Si distance is 2.92 Å.", "Formation energy: −0.193 eV per atom, from hcp Co (space group P6_3/mmc, antiferromagnetic in the lowest state that our search found in r²SCAN0, unlike the real metal) and Si (space group Fd-3m).", "Magnetism: ferrimagnetic, with a net moment of 0.17 μB per formula unit (μ₀M = 0.058 T). Spins are parallel out to 2.44 Å, and opposed in half of the Co1–Co2 pairs at 2.52 Å and in none at 2.55 Å. The moments within atomic spheres, whose radii are about 0.4 of each atom's shortest bond and so grow with it, are Co1 1.82 and −1.72; Co2 1.68 and −1.53 μB. r²SCAN puts a state with other moments lower, but this is the lowest that r²SCAN0 reached. In r²SCAN itself, the best order with opposed spins lies 16.0 meV per Co above parallel spins.", "A second start, with a U on the open shells, didn't converge in at least one of the states that were compared. So a lower state may have been missed, which can lie 0.2 eV per atom below this one. In a magnetic alloy or element, r²SCAN0 has several states of the d orbitals, and one of lower symmetry may lie below this one. In our tests in HSE06 one did in four of eight such metals, by 0.04 to 0.21 eV per atom.", "This order strains the crystal by up to 1.1% and shifts atoms by up to 0.04 Å, which is averaged out in the structure above.", "r²SCAN had relaxed the crystal to 10.44 Å³ per atom.", "Band gap (r²SCAN0): none, so it is a metal."]}, "run_times": {"this_calculation": ["r²SCAN single point, 13 runs: from 7 s (12 atoms, 240 k-points, light settings) to 2.3 min (24 atoms, 360 k-points, spin-polarised) on 4 vCPUs, summing to 8.2 min.", "r²SCAN single point, 5 runs (spin-polarised): from 10 s (12 atoms, 630 k-points) to 70 s (24 atoms, 320 k-points) on 16 vCPUs, summing to 2.3 min.", "r²SCAN relaxation, 2 runs (spin-polarised): 15 s (12 atoms, 320 k-points, 7 steps) and 24 s (24 atoms, 150 k-points, 6 steps) on 16 vCPUs (AMD EPYC).", "r²SCAN relaxation (24 atoms, 160 k-points, spin-polarised, 6 steps): 5 s on one H100 GPU.", "r²SCAN relaxation (12 atoms, 320 k-points, 6 steps): 25 s on 4 vCPUs (Intel Xeon 6975P-C).", "r²SCAN single point, 3 runs (12 atoms, 240 k-points, spin-polarised, light settings): 17 to 57 s each on 16 vCPUs, summing to 2.1 min.", "r²SCAN single point, 5 runs (spin-polarised, light settings): from 48 s (12 atoms, 240 k-points) to 4.1 min (24 atoms, 120 k-points) on 4 vCPUs, summing to 9.6 min.", "r²SCAN single point (24 atoms, 144 k-points, spin-polarised, light settings): 2.1 min on one H100 GPU.", "r²SCAN relaxation (12 atoms, 320 k-points, spin-polarised, 8 steps): 34 min on 4 vCPUs (Intel Xeon 6975P-C).", "r²SCAN relaxation (12 atoms, 320 k-points, spin-polarised, 7 steps): 11 min on 16 vCPUs (AMD EPYC).", "r²SCAN0 single point, 3 runs (12 atoms, 108 k-points, spin-polarised): 6.5 to 23 min each on 16 vCPUs (AMD EPYC), summing to 49 min.", "r²SCAN0 single point (24 atoms, 54 k-points, spin-polarised): 34 min on 32 vCPUs (AMD EPYC).", "r²SCAN0 single point, with its SCF unconverged, 2 runs (12 atoms, 108 k-points, spin-polarised): 2.1 to 3.0 min each on 16 vCPUs.", "r²SCAN0 single point, with its SCF unconverged, 2 runs (24 atoms, 54 k-points, spin-polarised): 6.2 to 7.4 min each on 32 vCPUs (Intel Xeon).", "r²SCAN0 relaxation (24 atoms, 54 k-points, spin-polarised, 12 steps): 3.2 h on 32 vCPUs (AMD EPYC).", "r²SCAN0 relaxation (12 atoms, 108 k-points, spin-polarised, 7 steps): 39 min on 16 vCPUs (AMD EPYC).", "Together these used 162 vCPU-hours and 2.2 min of an H100."]}}